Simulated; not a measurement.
{"formula": "Y8RhGa2", "space_group": "C2/m", "property": "plasma frequency and Fermi velocity", "method": {"name": "r²SCAN", "program": "The DFT code and BoltzTraP2 26.3.1", "known_error": "In our tests on 28 metals, its plasma frequencies missed the measured ones by 13% in the median and were mostly too high, most of all in the magnets Fe and FeSn, at 1.7 and 2.6 times the measured."}, "notes": ["BoltzTraP2 interpolated the bands from 1504 irreducible k-points. The sums over the Fermi surface are at 300 K, without spin–orbit coupling. The plasma frequency is Drude's, unscreened. All electrons are taken to have one mean free path λ, which isn't calculated. Correlations that make electrons heavier are left out."], "values": {"plasma_frequency_eV": 1.78, "rms_fermi_velocity_1e5_m_per_s": 2.16, "resistivity_times_mean_free_path_1e-16_ohm_m2": 35.8, "lowest_plasma_frequency_eV": 1.61, "highest_plasma_frequency_eV": 1.96, "resistivity_times_mean_free_path_along_best_axis_1e-16_ohm_m2": 29.8, "resistivity_times_mean_free_path_along_worst_axis_1e-16_ohm_m2": 41.2}, "structure": {"cell": {"a": 18.713, "b": 4.91, "c": 6.613, "beta": 103.51}, "sites": [["Y", "4i", 0.0887, 0, 0.4546], ["Y", "4i", 0.1538, 0, 0.9864], ["Y", "4i", 0.2883, 0, 0.6709], ["Y", "4i", 0.4739, 0, 0.2115], ["Rh", "2a", 0, 0, 0], ["Ga", "4i", 0.3157, 0, 0.2456]], "relaxed_in": "r²SCAN", "starting_structure": "a calculated one from the Alexandria database"}, "ground_state": {"method": "r²SCAN", "program": "dft", "energy_above_hull_meV_per_atom": 80, "magnetic_order": "none"}, "notes_on_the_results": {"notes": ["The plasma frequency is 1.96 eV at 32° from the normal to the ab plane, 1.76 at 15° from [10−1] and 1.61 along b, with a root mean square of 1.78. On their own k-mesh, these sums have 0.70 states per eV and atom at the Fermi level.", "The resistivity times λ is 29.8 × 10⁻¹⁶ Ω m² at 22° from the normal to the ab plane, 38.6 along b and 41.2 at 5° from [10−1], with a harmonic mean of 35.8."]}, "run_times": {"this_property": ["r²SCAN single point with band energies, 7 runs (11 atoms, 196 k-points): from 13 s (bands at 80 k-points) to 59 s (bands at 1,504 k-points) on 16 vCPUs (AMD EPYC), summing to 3.2 min.", "BoltzTraP2, band interpolation and Boltzmann transport, 4 runs (11 atoms, 7 bands): from 2 s (80 irreducible k-points) to 10 s (1,504 irreducible k-points) on 4 vCPUs (AMD EPYC), summing to 18 s.", "Together these used 53 vCPU-minutes."]}}